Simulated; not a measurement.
{"formula": "MgCdO2", "space_group": "R-3m", "property": "Seebeck coefficient against doping and temperature", "of": {"carriers": "electrons"}, "method": {"name": "Boltzmann equation at a constant relaxation time, on r²SCAN's bands with spin–orbit coupling", "program": "The DFT code and BoltzTraP2 26.3.1", "known_error": "In our only tests with gaps over 1 eV in r²SCAN, on three oxides and TiCoSb, whose gaps reach 2.2 eV, it fell short of all 14 measured coefficients, typically by a third."}, "notes": ["BoltzTraP2 interpolated the bands from 574 k-points that symmetry leaves distinct, and misses further points near the edges by about 2 meV.", "Each mass is that of one parabolic band with as many electrons and the same conductivity or Seebeck coefficient.", "The values without an axis are for grains of all orientations side by side.", "While one sign of carrier conducts, the coefficient depends on how the relaxation time changes with energy, and not on its length. The second set of values has scattering in proportion to the density of states, which in doped crystals missed measurements by more, nearly always falling short, and sometimes had the wrong sign.", "The highest power factor is sought among the dopings of 10¹⁷ to 10²¹ per cm³ that give the coefficient the carriers' own sign, and leave the Fermi level within 0.5 eV of the gap.", "Doping only moves the Fermi level in the static crystal's bands, which is crude at 10²¹ per cm³. Phonon drag and polarons are left out, and whether the crystal can be so doped or so heated isn't calculated.", "The remaining notes are on the crystal's structure and ground state.", "The gap of an oxide of Zn, Cd, In or tetravalent Sn in r²SCAN is often half the real one."], "caution": "Some of these results are doubtful; see the notes after them.", "values": {"net_doping_per_cm3": [1e+18, 1e+19, 1e+20, 1e+21], "seebeck_coefficient_microvolt_per_K": {"300 K": [-320, -141, -38, null], "600 K": [-410, -219, -74, null], "900 K": [-464, -270, -106, null]}, "seebeck_coefficient_with_scattering_by_density_of_states_microvolt_per_K": {"300 K": [-270, -103, -20, null], "600 K": [-359, -172, -42, null], "900 K": [-411, -218, -64, null]}, "seebeck_coefficient_by_axis_microvolt_per_K": {"a": {"300 K": [-320, -140, -38, null], "600 K": [-409, -219, -74, null], "900 K": [-464, -270, -106, null]}, "c": {"300 K": [-320, -141, -38, null], "600 K": [-410, -219, -74, null], "900 K": [-465, -270, -107, null]}}, "conductivity_over_relaxation_time_1e18_per_ohm_m_s": {"300 K": [0.11, 1.1, 9.2, null], "600 K": [0.1, 1.0, 9.1, null], "900 K": [0.098, 0.97, 8.9, null]}, "conductivity_over_relaxation_time_by_axis_1e18_per_ohm_m_s": {"a": {"300 K": [0.1, 1.0, 8.8, null], "600 K": [0.098, 0.96, 8.6, null], "900 K": [0.094, 0.93, 8.4, null]}, "c": {"300 K": [0.12, 1.1, 10, null], "600 K": [0.11, 1.1, 10, null], "900 K": [0.11, 1.1, 9.8, null]}}, "fermi_level_above_the_conduction_band_bottom_eV": {"300 K": [-0.03, 0.06, 0.28, null], "600 K": [-0.11, 0.02, 0.27, null], "900 K": [-0.22, -0.03, 0.26, null]}, "conductivity_mass_in_electron_masses": {"300 K": [0.26, 0.27, 0.31, null], "600 K": [0.27, 0.28, 0.31, null], "900 K": [0.29, 0.29, 0.32, null]}, "seebeck_mass_in_electron_masses": {"300 K": [0.26, 0.26, 0.27, null], "600 K": [0.26, 0.26, 0.27, null], "900 K": [0.27, 0.27, 0.28, null]}, "highest_power_factor_over_relaxation_time_1e10_W_per_m_K2_s": {"300 K": 2.1, "600 K": 5.7, "900 K": 10}, "doping_at_that_power_factor_per_cm3": {"300 K": 1e+19, "600 K": 3e+19, "900 K": 6e+19}, "seebeck_coefficient_at_that_power_factor_microvolt_per_K": {"300 K": -130, "600 K": -136, "900 K": -136}, "gap_of_these_bands_eV": 2.06}, "structure": {"cell": {"a": 3.139, "c": 15.717}, "sites": [["Mg", "3a", 0, 0, 0], ["Cd", "3b", 0, 0, 0.5], ["O", "6c", 0, 0, 0.2604]], "relaxed_in": "r²SCAN", "starting_structure": "a calculated one from the Open Quantum Materials Database"}, "ground_state": {"method": "r²SCAN", "program": "dft", "energy_above_hull_meV_per_atom": 59, "magnetic_order": "none"}, "notes_on_the_results": {"notes": ["The bands have a gap of 2.06 eV, against a gap of 2.06 eV without spin–orbit coupling.", "Within 0.3 eV of their bottom, the conduction bands have minima at Γ (one valley).", "A null Seebeck coefficient at one doping is where the Fermi level would lie over 0.5 eV beyond the gap, which wasn't calculated."]}, "run_times": {"this_property": ["r²SCAN+SOC single point with band energies, 3 runs (4 atoms, 256 k-points): from 18 s (bands at 221 k-points) to 38 s (bands at 295 k-points) on 4 vCPUs (Intel Xeon), summing to 81 s.", "BoltzTraP2, band interpolation and Boltzmann transport (4 atoms, 6 bands, 574 irreducible k-points): 16 s on 4 vCPUs (AMD EPYC).", "BoltzTraP2, band interpolation and search for valleys (4 atoms, 6 bands, 574 irreducible k-points): 8 s on 4 vCPUs (Intel Xeon).", "Together these used 7.0 vCPU-minutes."]}}